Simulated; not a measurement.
{"formula": "WO(P2O7)", "space_group": "C2/m", "property": "point defect", "of": {"defect": "Sb on W's site"}, "method": {"name": "r²SCAN+rVV10 supercell at one k-point, searched from several starting structures in PBEsol, relaxed in VASP, given its energies by single points in our DFT code, corrected for its size, and set against HSE06's band edges", "program": "VASP 6.6.1 for the supercells' structures, with our DFT code for their energies, our DFT code for the band edges and the permittivity, and pydefect 0.10.1 for the correction", "known_error": "Twenty-four acceptors' levels were 0.26 eV from measured ones on average, and mostly too deep; formation energies were 0.5 eV off for Schottky and Frenkel pairs, nearly all in halides, and a like calculation of neutral oxygen vacancies was 0.8 eV off. All those tests but the oxygen vacancies' had VASP's energies for the supercells, and not our DFT code's. The cells weren't relaxed again in our DFT code, which would usually change the energies only slightly. A capture's relaxation and emission peak are more sensitive to that."}, "notes": ["Charges from +1 to −1 were calculated, in a supercell of 88 atoms whose images lie 9.5 Å apart. There, at one mean-value k-point, away from Γ, VASP relaxed eleven defect structures with PBEsol, and then, with r²SCAN+rVV10, the best at each charge that the defect held. A relaxation stops, often at its first step in the second functional, once it is predicted to gain under 4 meV more in the first or 8 meV in the second, and that gain is counted. One that runs out of steps may have up to 50 meV left. The size correction (after Kumagai and Oba) uses a static permittivity of 4.6 to 14.0 by axis.", "O₂ is taken as no richer than at 1000 K and 1 bar, and all else is at 0 K.", "The remaining notes are on the crystal's structure and ground state.", "The gap in r²SCAN+rVV10 is typically 20 to 30% too narrow, by our tests."], "caution": "Some of these results are doubtful; see the notes after them.", "structure": {"cell": {"a": 15.392, "b": 5.148, "c": 6.901, "beta": 102.55}, "sites": [["W", "4i", 0.0996, 0, 0.2943], ["P", "4i", 0.3365, 0, 0.9531], ["P", "4i", 0.3406, 0, 0.3866], ["O", "4i", 0.0126, 0, 0.7554], ["O", "4i", 0.2424, 0, 0.3611], ["O", "4i", 0.24, 0, 0.8814], ["O", "4i", 0.3733, 0, 0.1872], ["O", "8j", 0.112, 0.2648, 0.1089], ["O", "8j", 0.1142, 0.2621, 0.5012]], "relaxed_in": "r²SCAN+rVV10", "starting_structure": "a calculated one from the Materials Project"}, "values": {"host_band_gap_eV": 3.59, "stable_charges": [0, -1], "transition_levels": [{"charges": "0/-1", "above_valence_band_eV": 2.37, "below_conduction_band_eV": 1.22}], "formation_energy_with_fermi_level_at_valence_band_top_eV": {"+1": null, "0": 2.33, "-1": 4.7}, "formation_energy_with_fermi_level_in_mid_gap_eV": 2.33, "growth_for_these_energies": {"favours_the_defect": "most", "chemical_potentials_from_elements_at_0_K_eV": {"Sb": -3.63, "W": -6.8}, "in_equilibrium_with": ["O₂ gas at 1000 K and 1 bar", "solid SbP₂O₇ from the Materials Project"]}, "unpaired_electrons": {"0": 1, "-1": 0}, "capture_of_a_carrier": {"charge_before": -1, "captures": "hole", "zero_phonon_line_eV": 2.37, "relaxation_energy_eV": null, "mean_phonon_energy_meV": null, "huang_rhys_factor": null, "classical_barrier_to_nonradiative_capture_eV": null, "emission_peak_if_radiative_eV": null, "emission_width_at_300_K_eV": null}}, "ground_state": {"method": "r²SCAN+rVV10", "program": "our DFT code", "energy_above_hull_meV_per_atom": 0, "magnetic_order": "none"}, "notes_on_the_results": {"notes": ["Aligned by the mean electrostatic potential, HSE06's valence-band top lies 0.76 eV below r²SCAN+rVV10's, and its conduction-band bottom 0.41 eV above r²SCAN+rVV10's, whose gap is 2.42 eV with the supercell's settings. These values leave out spin–orbit coupling, which hardly changes the ground state's gap. Unless it is said below, a deep level stays put while those edges move, so its depth changes by that edge's shift.", "The formation energies and levels are from single points in our DFT code with r²SCAN+rVV10, at the same k-point, on the structures that VASP relaxed: the perfect cell's and the defect's at charges of +1, 0 and −1. The elements' energies are our DFT code's too, as the chemical potentials are. The structures, the spins, the orbitals that decide which states count and the relaxation that follows a capture are VASP's. So are r²SCAN's own gap and band edges above, and the energy by which the perfect crystal traps a carrier, which therefore compares only roughly with the energies here.", "It isn't known whether the defect can turn positive.", "At a charge of −1, it has 6 O at 1.80 to 2.08 Å, where W had 6 O at 1.69 to 2.15 Å. At a charge of 0, with one unpaired electron and 91% of the atoms' spin on one O, it has 6 O at 1.94 to 1.97 Å, where W had 6 O at 1.69 to 2.15 Å.", "At a charge of −1 the defect can capture a hole from the valence-band top, which frees 2.37 eV. The energy that the atoms then give to phonons is uncertain, since before they move the captured carrier may lie partly in a band, so it isn't given, and nor is what follows from it. Any error in HSE06's gap passes into these energies. The hole is taken from its band's edge, though by this method it first traps itself in this crystal, by 1.05 eV, which would lower the zero-phonon line by as much.", "At a charge of −1 at least one starting structure didn't settle, or rearranged the whole cell, and is left out.", "At a charge of +1, where it isn't stable, the last carriers may be the band's own, which only so small a cell holds near the defect. Only the nearest neighbours are listed, so longer bonds may be left out. In such a compound of W, HSE06's gap may be too wide as well as too narrow, and the levels' depths err with it. The edges' error also passes into the formation energies of charged states, and of those with a shallow or localised carrier.", "With two or more holes, this defect may have a lower structure than the search found, since two O atoms can then bond, and not every pair was tried. So the values that this is likeliest to change aren't given, and the others are for the structures that were found."]}, "run_times": {"this_property": ["Our DFT code, r²SCAN single point (22 atoms, 48 k-points): 15 s on 4 vCPUs (AMD EPYC).", "Our DFT code, r²SCAN single point (22 atoms, 144 k-points): 9 s on 16 vCPUs (AMD EPYC).", "Our DFT code, r²SCAN single point with band energies, 2 runs (22 atoms, 48 k-points): 7 s (bands at 38 k-points) and 10 s (bands at 78 k-points) on 16 vCPUs (AMD EPYC).", "Our DFT code, HSE06 single point with band energies (22 atoms, 48 k-points, bands at 2 k-points): 2.2 min on 16 vCPUs (AMD EPYC).", "Our DFT code, r²SCAN single point with band energies (22 atoms, 100 k-points, bands at 4 k-points): 8 s on 16 vCPUs (AMD EPYC).", "Our DFT code, r²SCAN DFPT Γ-point phonons, permittivity and Born charges with their ground state (22 atoms, 72 k-points, further k-points of its own for the field's response): 71 s on 16 vCPUs (AMD EPYC).", "pydefect, finite-size charge corrections, 9 runs: 2 to 4 s each on 4 vCPUs (AMD EPYC), summing to 27 s.", "Our DFT code, r²SCAN+rVV10 single point, 4 runs (88 atoms, 1 k-point): from 18 s to 2.5 min (spin-polarised, charged cell) on 4 vCPUs (Intel Xeon), summing to 5.5 min.", "Our DFT code, r²SCAN+rVV10 single point with band energies (22 atoms, 100 k-points, bands at 4 k-points): 24 s on 4 vCPUs (Intel Xeon).", "Its runs, timed or not, include those on the perfect crystal, and any on an element, but not those behind its hull of competing phases."]}}